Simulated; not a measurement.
{"formula": "CsNpI4", "space_group": "C2/c", "property": "Bader charges", "method": {"name": "r²SCAN+U (U = 1 eV on Np), with Bader's analysis of the density", "program": "our DFT code", "known_error": "In our tests on over 100 crystals, our DFT code's and VASP's mean charges of an element differed by 0.01 e in the median, and by about 0.3 e at most, in perchlorates, where our DFT code's match a calculation with all the electrons."}, "notes": ["A Bader charge is not an oxidation state: in a salt it's usually smaller, and in an alloy it also counts how the atoms share the space.", "Our own script averages the atoms' charges, and gives any maximum of the density on a bond between two like atoms of a non-metal or metalloid to those atoms.", "The values leave out spin–orbit coupling.", "The remaining notes are on the crystal's structure and ground state.", "The ground state's moments on neptunium are the spins alone, without the orbital moments that spin–orbit coupling brings. The real moments on neptunium, and their order, may be quite different, or they may vanish.", "r²SCAN+U can choose the wrong magnetic order, or give one to a crystal that really has none."], "caution": "The crystal's structure or ground state is in some doubt; see the notes after the results.", "values": {"mean_charges_e": {"Cs": 0.85, "Np": 1.86, "I": -0.68}, "mean_basin_volumes_Å3": {"Cs": 41.8, "Np": 24.3, "I": 56.3}}, "structure": {"cell": {"a": 11.25, "b": 17.028, "c": 7.996, "beta": 123.54}, "sites": [["Cs", "4e", 0, 0.1351, 0.25], ["Np", "4e", 0, 0.5814, 0.25], ["I", "8f", 0.1571, 0.2921, 0.6789], ["I", "8f", 0.2054, 0.4567, 0.2142]], "relaxed_in": "r²SCAN+U (U = 1 eV on Np)", "starting_structure": "a calculated one from the Alexandria database"}, "ground_state": {"method": "r²SCAN+U", "program": "our DFT code", "energy_above_hull_meV_per_atom": 34, "magnetic_order": "ferromagnetic", "kind_of_order_is_decided_in_this_method": false}, "notes_on_the_results": {"notes": ["The basins leave out 9% of the cell, where the density is under 0.001 electrons per bohr³.", "The remaining notes are on the crystal's structure and ground state.", "The magnetic order is undecided, since the lowest states are too close to rank with confidence."]}, "run_times": {"this_property": ["Our DFT code, r²SCAN+U single point with Bader charges (12 atoms, 80 k-points, spin-polarised): 2.0 min on 16 vCPUs (Intel Xeon)."]}}